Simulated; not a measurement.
{"formula": "Fe3AlC", "space_group": "R-3m", "property": "magnetic ordering temperature, exchange couplings and magnons", "method": {"name": "r²SCAN linear response, with a classical Monte Carlo", "program": "The DFT code and UppASD 6.0.2"}, "notes": ["The spins are turned slightly, with all the electrons free to relax, and the energy is mapped on E = −Σ J e·e over pairs of unit vectors, so a positive J favours parallel spins.", "The Curie–Weiss temperature is much rougher than an ordering temperature, and can have the wrong sign where couplings compete.", "A coupling's neighbours are the number of such pairs that an atom of its first site has, on average.", "The remaining notes are on the crystal's structure and ground state.", "r²SCAN puts the magnetic metals Cr, Fe and Co too low in energy beside many of their compounds, so one that has been made can seem unstable, most of all where that element is among its competing phases.", "r²SCAN can give a metal moments that are too large, or that the real one lacks, and can choose the wrong order."], "caution": "Some of these results are doubtful; see the notes after them.", "values": {"neel_temperature_K": 986, "mean_field_temperature_K": 1420, "curie_weiss_temperature_K": 22, "model_keeps_the_order": true, "magnon_bandwidth_meV": 528, "fastest_magnon_speed_km_per_s": 60, "slowest_magnon_speed_km_per_s": 41, "mean_spins_with_what_they_induce_μB": {"Fe": 2.1}, "chief_couplings": [{"pair": "Fe–Fe", "distance_Å": 2.65, "neighbours": 4, "spins": "parallel", "J_meV": 67.6}, {"pair": "Fe–Fe", "distance_Å": 2.75, "neighbours": 4, "spins": "opposed", "J_meV": -23.7}, {"pair": "Fe–Fe", "distance_Å": 3.82, "neighbours": 2, "spins": "opposed", "J_meV": -8.1}, {"pair": "Fe–Fe", "distance_Å": 3.82, "neighbours": 4, "spins": "opposed", "J_meV": 0.6}, {"pair": "Fe–Fe", "distance_Å": 4.59, "neighbours": 4, "spins": "parallel", "J_meV": -7.5}, {"pair": "Fe–Fe", "distance_Å": 4.65, "neighbours": 8, "spins": "opposed", "J_meV": -5.4}, {"pair": "Fe–Fe", "distance_Å": 5.49, "neighbours": 4, "spins": "parallel", "J_meV": -9.2}, {"pair": "Fe–Fe", "distance_Å": 5.49, "neighbours": 2, "spins": "parallel", "J_meV": -3.9}]}, "structure": {"cell": {"a": 5.304, "c": 6.837}, "sites": [["Fe", "9d", 0.5, 0, 0.5], ["Al", "3b", 0, 0, 0.5], ["C", "3a", 0, 0, 0]], "relaxed_in": "r²SCAN", "starting_structure": "a calculated one from the Materials Project"}, "ground_state": {"method": "r²SCAN", "program": "dft", "energy_above_hull_meV_per_atom": 114, "magnetic_order": "antiferromagnetic"}, "notes_on_the_results": {"notes": ["The state that began with all its spins parallel lies 82 meV per spin above this order in r²SCAN, which is far less than in the model. So its spins don't follow the model, and none of these values can be relied on.", "In this calculation it is a metal.", "All of one atom's couplings add up to: Fe +366 meV. In such a sum each counts as positive where it favours this order. The model fades them out between 12 and 24 Å, and each sum is of the faded ones, though the chief couplings are given whole. In the model, parallel spins lie 180 meV per spin above this order, with the structure held.", "In the model this order is stable against every small turn, so no spiral, canting or other order lies lower.", "Couplings that oppose this order cancel 34% of those that favour it. The Monte Carlo's figure is sensitive to errors in that share.", "The magnons are from linear spin-wave theory without anisotropy. The higher magnons would be broadened by the electrons' spin flips.", "The response is on a k-mesh of 1,024 points, with a smearing of 0.1 eV.", "A metal's distant couplings converge slowly. In our test on 142 metals of up to 16 atoms, by the force theorem, a k-mesh 1.5 times as fine, with the couplings faded out by 36 Å, changed the mean-field temperature by a median 1%. It changed those stiffnesses and magnon speeds that we would give as values by a median 3%, and one in ten by over 14%, and it reversed the order's stability against small turns in 9 of the metals.", "The remaining notes are on the crystal's structure and ground state.", "The crystal's relaxation began in space group Pm-3m with 5 atoms in the primitive cell, and didn't keep that symmetry."]}, "run_times": {"this_property": ["r²SCAN single point (10 atoms, 5×5×5 k-mesh, spin-polarised, light settings): 10 s on 4 vCPUs (Intel Xeon).", "r²SCAN single point with exchange couplings (10 atoms, 1,024 k-points, spin-polarised): 20 min on 4 vCPUs (Intel Xeon).", "UppASD, classical Heisenberg Monte Carlo temperature scan with the model's ground state and spin waves (6 spins and 9,324 couplings per cell, supercells of some thousands of spins): 11 min on 4 vCPUs (AMD EPYC).", "Together these used 2.1 vCPU-hours."]}}